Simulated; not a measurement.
{"formula": "Mo2Co5Ir", "space_group": "Amm2", "property": "relaxed structure and formation energy", "method": {"name": "r²SCAN", "program": "dft", "known_error": "On magnetic metals in our tests, it missed measured formation enthalpies by 0.08 eV per atom and volumes by 2% on average. Its competing phases and elements may have used any of our builds. Put on one zero, their energies agreed within 0.13 meV per atom in nine of ten, but about one magnetic run in fifty ended in another state."}, "notes": ["A learned potential took the relaxation's first steps, and DFT finished it. No distortion of lower symmetry was looked for, except any that an order of spins or orbitals brings, so the crystal may be unstable against one.", "The values with spin–orbit coupling rest on a further run, with no atom moved and the spins started along c. All the others leave it out.", "The hull is built from a list of measured and predicted phases of these elements, in the same method. Most of those were relaxed by a learned potential and then loosely by DFT, which in a few left the potential's cell as it was.", "In our tests the cohesive energies of 22 transition metals missed by 0.4 eV per atom on average, and a compound carries its elements' errors in proportion.", "The states at the Fermi level are averaged over about 0.1 eV.", "A label such as Mo1 counts that element's sites, in the structure's order.", "The formation energy is relative to bcc Mo, ferromagnetic fcc Co (lower in r²SCAN than its usual form) and fcc Ir.", "Our list of phases has no other structure of this formula, so none was compared.", "r²SCAN puts the magnetic metals Cr, Fe and Co too low in energy beside many of their compounds, so one that has been made can seem unstable, most of all where that element is among its competing phases. In our tests, the formation energies of CoSb, Co₂P, Zr₂Co, HfCo₂, FeGe, FeSi and Cr₃Si lay about 0.1 to 0.2 eV per atom above measured ones, but those of Pt's alloys with Cr or Fe (CrPt₃, FePt, FePt₃ and Fe₃Pt) lay about as far below.", "r²SCAN can give a metal moments that are too large, or that the real one lacks, and can choose the wrong order."], "values": {"formation_energy_eV_per_atom": 0.022, "energy_above_hull_meV_per_atom": 107, "cohesive_energy_eV_per_atom": 5.23, "band_gap_eV": 0.0, "states_at_fermi_level_per_eV_per_atom": 0.58, "unenhanced_sommerfeld_coefficient_mJ_per_K2_per_mol_of_atoms": 1.36, "density_g_per_cm3": 11.63, "volume_Å3_per_atom": 12.12, "magnetic_order": "antiferromagnetic", "kind_of_order_is_decided_in_this_method": true, "net_moment_μB_per_formula_unit": 0.0, "formation_energy_with_spin_orbit_eV_per_atom": 0.02, "band_gap_with_spin_orbit_eV": 0.0, "states_at_fermi_level_with_spin_orbit_per_eV_per_atom": 0.57, "dimensions_of_bonding": 3, "is_polar": true, "nearest_neighbours_Å": {"Mo–Co": 2.5, "Co–Co": 2.51, "Co–Ir": 2.51}, "neighbours": {"Mo1": "10 Co at 2.50 to 2.65 Å and 2 Ir at 2.61 Å [anticuboctahedron]", "Mo2": "10 Co (2 at 2.56 and 8 at 2.58 Å) and 2 Ir at 2.62 Å [anticuboctahedron]", "Co1": "8 Co (2 at 2.51, 4 at 2.55 and 2 at 2.64 Å) and 4 Mo (2 at 2.58 and 2 at 2.62 Å) [anticuboctahedron]", "Co2": "4 Mo (1 at 2.50, 2 at 2.58 and 1 at 2.65 Å), 6 Co at 2.51 to 2.65 Å and 2 Ir at 2.58 Å [anticuboctahedron]", "Co3": "2 Ir at 2.51 and 2.64 Å, 6 Co at 2.53 to 2.68 Å and 4 Mo (1 at 2.56 and 3 at 2.58 Å) [anticuboctahedron]", "Ir": "8 Co (2 at 2.51, 4 at 2.58 and 2 at 2.64 Å) and 4 Mo (2 at 2.61 and 2 at 2.62 Å) [anticuboctahedron]"}, "shortest_distances_of_other_pairs_Å": {"Mo–Mo": 3.58}, "lowest_mixture_of_other_formulas": [{"formula": "Co", "share_of_atoms": 0.625}, {"formula": "MoIr", "space_group": "Pmma", "share_of_atoms": 0.25, "formation_energy_eV_per_atom": -0.34, "structure_is_from": "the Materials Project"}, {"formula": "Mo", "share_of_atoms": 0.125}], "energy_above_that_mixture_meV_per_atom": 107}, "structure": {"cell": {"a": 4.176, "b": 5.248, "c": 8.848}, "sites": [["Mo", "2a", 0, 0, 0], ["Mo", "2b", 0.5, 0, 0.3286], ["Co", "2a", 0, 0, 0.5001], ["Co", "4d", 0, 0.2475, 0.2409], ["Co", "4e", 0.5, 0.2446, 0.579], ["Ir", "2b", 0.5, 0, 0.8226]], "relaxed_in": "r²SCAN", "before_relaxation": {"source": "a calculated one from the Open Quantum Materials Database", "space_group": "Amm2", "cell": {"a": 4.132, "b": 5.229, "c": 8.95}, "sites": [["Mo", "2a", 0, 0, 0], ["Mo", "2b", 0.5, 0, 0.3277], ["Co", "2a", 0, 0, 0.4966], ["Co", "4d", 0, 0.2499, 0.2381], ["Co", "4e", 0.5, 0.2438, 0.577], ["Ir", "2b", 0.5, 0, 0.8193]]}}, "run_times": {"relaxation_and_ground_state": ["The learned potential PET-OMat, first guess at the structure, which DFT may not use (8 atoms): 11 s on 4 vCPUs (AMD EPYC).", "r²SCAN single point, 12 runs (8 atoms): from 20 s (90 k-points, spin-polarised) to 4.9 min (336 k-points, spin-polarised, light settings) on 4 vCPUs (Intel Xeon), summing to 17 min.", "r²SCAN single point, 14 runs (spin-polarised): from 15 s to 78 s (both of those: 16 atoms, 168 k-points, light settings) on 16 vCPUs, summing to 6.6 min.", "r²SCAN relaxation, 3 runs (spin-polarised): from 17 s (8 atoms, 441 k-points, 6 steps) to 1.7 min (16 atoms, 180 k-points, 10 steps) on 16 vCPUs, summing to 2.6 min.", "r²SCAN single point with band energies (16 atoms, 448 k-points, bands at 225 k-points, spin-polarised): 47 s on 16 vCPUs (AMD EPYC).", "r²SCAN single point with density of states (16 atoms, 108 k-points, 864-point k-mesh for the density of states, spin-polarised): 47 s on 16 vCPUs (Intel Xeon).", "r²SCAN+SOC single point with density of states (16 atoms, 108 k-points, 864-point k-mesh for the density of states): 3.3 min on 16 vCPUs (Intel Xeon).", "Together these used 4.9 vCPU-hours."]}}